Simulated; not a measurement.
{"formula": "Ca2Ru2Ga", "space_group": "Immm", "property": "Bader charges", "method": {"name": "r²SCAN, with Bader's analysis of the density", "program": "our DFT code", "known_error": "In our tests on over 100 crystals, our DFT code's and VASP's mean charges of an element differed by 0.01 e in the median, and by about 0.3 e at most, in perchlorates, where our DFT code's match a calculation with all the electrons."}, "notes": ["A Bader charge is not an oxidation state: in a salt it's usually smaller, and in an alloy it also counts how the atoms share the space.", "Our own script averages the atoms' charges, and gives any maximum of the density on a bond between two like atoms of a non-metal or metalloid to those atoms.", "Electrons between the atoms, as in an electride, count as an atom's unless the density has a maximum there."], "structure": {"cell": {"a": 4.354, "b": 5.049, "c": 9.431}, "sites": [["Ca", "4i", 0, 0, 0.3031], ["Ru", "4g", 0, 0.2654, 0], ["Ga", "2b", 0, 0.5, 0.5]], "relaxed_in": "r²SCAN", "starting_structure": "a calculated one from the Alexandria database"}, "values": {"mean_charges_e": {"Ca": 1.31, "Ru": -1.16, "Ga": -0.3}, "mean_basin_volumes_Å3": {"Ca": 14.3, "Ru": 26.8, "Ga": 21.3}}, "ground_state": {"method": "r²SCAN", "program": "our DFT code", "energy_above_hull_meV_per_atom": 22, "magnetic_order": "none"}, "run_times": {"this_property": ["Our DFT code, r²SCAN single point with Bader charges (5 atoms, 864 k-points): 20 s on 4 vCPUs (AMD EPYC)."]}}